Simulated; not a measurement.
{"series": "Single impacts of Ar at 50 eV on a free sheet of graphene, at 30° from the normal", "what_changes": "the aim, and with it the azimuth", "about": "These values are gathered from the members' own records, and the series may have further members that aren't given here. A pair of members is compared in the methods that have both. The methods disagree on it if two put it in opposite orders, each by more than any stated margin, and it's otherwise too close to tell if one is within that margin. Signs are counted likewise. A percentage is null where the mean size is within the margin. Agreement between methods doesn't show that they're right.", "quantities": [{"quantity": "the share of its energy that the projectile takes away, in %", "methods_and_checks": ["Each value is from one trajectory of a neutral atom into a slab at rest, by Born–Oppenheimer dynamics in VASP in the functional that is named. In r²SCAN this method passed our check against measured scattering and trapping of noble gases on graphite, which doesn't test damage or sputtering. The periodic cells are small, which can change what leaves and the damage. Such cells were tested against much larger ones with Ar, on a learned potential. Where either cell lost an atom off its top, both lost as many in about 70%. The counts of broken bonds differed by 28% of their mean. Bonds are judged by distance."], "members": [{"member": "point 1 of an evenly scattered sequence", "note": "In r²SCAN: The Ar is reflected, and keeps 2.22 eV (4.4% of its energy). Knocked out through the back: C. Once relaxed, the slab's remaining atoms are within 0.4 Å of their places, and no bond between them is broken or new. Its own record lists a doubt.", "r²SCAN": 4.4}, {"member": "point 2 of an evenly scattered sequence", "note": "In r²SCAN: The Ar is reflected, and keeps 2.50 eV (5.0% of its energy). Nothing else leaves within 249 fs. No bond is left broken or new. Its own record lists a doubt.", "r²SCAN": 5.0}]}, {"quantity": "the projectile's greatest depth beneath the host's highest atom, in Å", "methods_and_checks": ["Each value is from one trajectory of a neutral atom into a slab at rest, by Born–Oppenheimer dynamics in VASP in the functional that is named. In r²SCAN this method passed our check against measured scattering and trapping of noble gases on graphite, which doesn't test damage or sputtering."], "members": [{"member": "point 1 of an evenly scattered sequence", "note": "Its own record lists a doubt.", "r²SCAN": -0.5}, {"member": "point 2 of an evenly scattered sequence", "note": "Its own record lists a doubt.", "r²SCAN": -0.48}]}, {"quantity": "the greatest kinetic energy of any of the slab's atoms, in eV", "methods_and_checks": ["Each value is from one trajectory of a neutral atom into a slab at rest, by Born–Oppenheimer dynamics in VASP in the functional that is named. In r²SCAN this method passed our check against measured scattering and trapping of noble gases on graphite, which doesn't test damage or sputtering."], "members": [{"member": "point 1 of an evenly scattered sequence", "note": "Its own record lists a doubt.", "r²SCAN": 12.66}, {"member": "point 2 of an evenly scattered sequence", "note": "Its own record lists a doubt.", "r²SCAN": 10.57}]}, {"quantity": "the potential energy at the step with the greatest force on the projectile, in eV", "methods_and_checks": ["Single points in VASP on structures from one r²SCAN trajectory for each member, counted from the slab at rest and the projectile far away. All the methods share those structures, and what an impact leaves is partly chance, so their agreement doesn't make a jump between members a trend. No such energy has been checked against a measurement."], "members": [{"member": "point 1 of an evenly scattered sequence", "note": "Its own record lists a doubt.", "r²SCAN": 21.23, "r²SCAN+rVV10": 21.07, "PBEsol": 20.05, "RPBE": 21.56}, {"member": "point 2 of an evenly scattered sequence", "note": "Its own record lists a doubt.", "r²SCAN": 19.21, "r²SCAN+rVV10": 19.05, "PBEsol": 18.08, "RPBE": 19.53}], "agreement": {"margin": 0.2, "all methods": {"on_each_member's_sign": {"agree": 2, "disagree": 0}, "on_each_pair's_order": {"agree": 1, "disagree": 0}}, "r²SCAN+rVV10 against r²SCAN": {"on_each_member's_sign": {"agree": 2, "disagree": 0}, "on_each_pair's_order": {"agree": 1, "disagree": 0}, "mean_difference": -0.16, "mean_absolute_difference_as_percent_of_the_mean_size": 0.8, "mean_absolute_difference_in_changes_between_members_as_percent_of_their_mean_size": 0.0}, "PBEsol against r²SCAN": {"on_each_member's_sign": {"agree": 2, "disagree": 0}, "on_each_pair's_order": {"agree": 1, "disagree": 0}, "mean_difference": -1.16, "mean_absolute_difference_as_percent_of_the_mean_size": 5.7, "mean_absolute_difference_in_changes_between_members_as_percent_of_their_mean_size": 2.5}, "RPBE against r²SCAN": {"on_each_member's_sign": {"agree": 2, "disagree": 0}, "on_each_pair's_order": {"agree": 1, "disagree": 0}, "mean_difference": 0.325, "mean_absolute_difference_as_percent_of_the_mean_size": 1.6, "mean_absolute_difference_in_changes_between_members_as_percent_of_their_mean_size": 0.5}}}]}